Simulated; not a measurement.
{"formula": "Zr4CoAl", "space_group": "I422", "property": "orbital make-up of the electronic states", "method": {"name": "r²SCAN, with Löwdin's projections of the states", "program": "our DFT code", "known_error": "In our tests on 61 crystals, our DFT code and VASP agreed within 0.05 eV on a centre and 1 point on a share nine times in ten, but another choice of orbitals often changes a share by 10 to 60% of itself, and typically moves a centre by 0.1 eV, or by 0.3 for an early metal's d and 0.7 for a metal's p."}, "notes": ["Our DFT code projects the states on free atoms' orbitals, made orthogonal by Löwdin's method, and our own script averages over energy, so counts and shares are approximate.", "A shell's centre is the mean energy of the middle 80% of its filled states, over all its element's atoms, and its marks are the means around their 10% and 90% points. Its count includes its share of the bonds, so a formally empty shell has one too.", "Energies are from the Fermi level, and states are counted down to −12 eV, or −17 for Zr 4d and Al 3p. A shell may have gaps between its marks, so its centre is a mean and needn't be a level. Weight in a distant band can pull a mark far out, and the centre too.", "Densities of states are of both spins, and are converged to about 5%, except beside narrow peaks and in dips. Those at the Fermi level are averaged over about 0.1 eV, so beside a steep edge they take in its tail.", "The rest of the states lies in shells that aren't named, such as most elements' outer s, or in no orbital, as between the atoms. Most metals' empty p shells aren't projected on, so their neighbours' counts and shares take in part of that weight.", "The remaining notes are on the crystal's structure and ground state.", "r²SCAN puts the magnetic metals Cr, Fe and Co too low in energy beside many of their compounds, so one that has been made can seem unstable, most of all where that element is among its competing phases.", "r²SCAN can give a metal moments that are too large, or that the real one lacks, and can choose the wrong order."], "values": {"filled_shells": {"Zr 4d": {"electrons_per_atom": 3.1, "centre_eV": -1.29, "lower_mark_eV": -3.3, "upper_mark_eV": -0.2}, "Co 3d": {"electrons_per_atom": 7.8, "centre_eV": -1.98, "lower_mark_eV": -2.9, "upper_mark_eV": -0.7}, "Al 3p": {"electrons_per_atom": 2.5, "centre_eV": -2.08, "lower_mark_eV": -4.0, "upper_mark_eV": -0.4}}, "states_at_the_fermi_level_per_eV_per_atom": 0.94, "mean_states_per_eV_per_atom_in_ranges_from_the_fermi_level": {"−1.5 to 0 eV": 1.36, "−0.3 to 0 eV": 1.4, "0 to 0.3 eV": 0.98, "0 to 1.5 eV": 0.9}, "shares_at_the_fermi_level_percent": {"Zr 4d": 69, "Co 3d": 14, "Al 3p": 6, "the rest": 11}, "states_at_the_fermi_level_per_eV_per_atom_of_its_element": {"Zr 4d": 0.97, "Co 3d": 0.8, "Al 3p": 0.34}}, "structure": {"cell": {"a": 6.694, "c": 5.284}, "sites": [["Zr", "8j", 0.3403, 0.8403, 0.25], ["Co", "2a", 0, 0, 0], ["Al", "2b", 0, 0, 0.5]], "relaxed_in": "r²SCAN", "starting_structure": "a calculated one from the Alexandria database"}, "ground_state": {"method": "r²SCAN", "program": "our DFT code", "energy_above_hull_meV_per_atom": 118, "magnetic_order": "ferromagnetic"}, "notes_on_the_results": {"notes": ["Within 1.5 eV of the Fermi level the density of states, per eV and atom and averaged over about 0.1 eV, is highest (1.71) at −0.60 eV. It stays above half of that from −1.93 to +0.88 eV, which reaches beyond those 1.5 eV. Within 1.5 eV of the Fermi level it is lowest (0.44) at +1.10 eV."]}, "run_times": {"this_property": ["Our DFT code, r²SCAN single point with density of states (6 atoms, 9×9×9 k-mesh, 16×16×16 k-mesh for the density of states, spin-polarised): 1.7 min on 16 vCPUs (Intel Xeon)."]}}